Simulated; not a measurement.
{"formula": "InGa7As8", "space_group": "F-43m", "property": "point defect", "of": {"defect": "Ga on In's site"}, "method": {"name": "r²SCAN supercell at one k-point, searched from several starting structures in PBEsol, corrected for its size, and set against HSE06's band edges", "program": "VASP 6.6.1, with our DFT code for the band edges and the permittivity, and pydefect 0.10.1 for the correction", "known_error": "This sort of defect wasn't checked systematically, but donors' levels deeper than 0.1 eV were 0.4 eV from measured ones on average, and anion vacancies' 0.6 eV; formation energies were 0.5 eV off for Schottky and Frenkel pairs, nearly all in halides, and a like calculation of neutral oxygen vacancies was 0.8 eV off."}, "notes": ["Charges from +2 to −2 were calculated, in a supercell of 64 atoms whose images lie 11.4 Å apart. There, at one mean-value k-point, away from Γ, VASP relaxed twelve defect structures with PBEsol, and then, with r²SCAN, the best at each charge that the defect held. A relaxation stops, often at its first step in the second functional, once it is predicted to gain under 4 meV more in the first or 8 meV in the second, and that gain is counted. One that runs out of steps may have up to 50 meV left. The size correction (after Kumagai and Oba) uses a static permittivity of 14.1.", "An electron that might trap itself beside it wasn't sought. Only the nearest neighbours are listed, so longer bonds may be left out."], "caution": "Some of these results are doubtful; see the notes after them.", "values": {"host_band_gap_eV": 1.05, "stable_charges": [0], "transition_levels": [], "formation_energy_with_fermi_level_at_valence_band_top_eV": {"0": -0.29}, "formation_energy_with_fermi_level_in_mid_gap_eV": -0.29, "growth_for_these_energies": {"favours_the_defect": "most", "chemical_potentials_from_elements_at_0_K_eV": {"Ga": -0.13, "In": 0.0}, "in_equilibrium_with": ["the phases into which the crystal would decompose, in its place", "solid GaAs from the Materials Project"]}}, "structure": {"cell": {"a": 11.448}, "sites": [["In", "4a", 0, 0, 0], ["Ga", "4b", 0.5, 0.5, 0.5], ["Ga", "24g", 0.0001, 0.25, 0.25], ["As", "16e", 0.1298, 0.1298, 0.1298], ["As", "16e", 0.625, 0.625, 0.625]], "relaxed_in": "r²SCAN", "starting_structure": "an ordered model of a disordered alloy, made by putting other elements into a structure from the Materials Project or the Crystallography Open Database and relaxing it with the learned potential PET-OMat"}, "ground_state": {"method": "r²SCAN", "program": "our DFT code", "energy_above_hull_meV_per_atom": 14, "magnetic_order": "none"}, "notes_on_the_results": {"notes": ["Its formation energy is below zero at every Fermi level, so either the crystal takes up this defect in bulk, or a competing phase that would limit it isn't listed.", "Aligned by the mean electrostatic potential, HSE06's valence-band top lies 0.16 eV below r²SCAN's, and its conduction-band bottom 0.23 eV above r²SCAN's, whose gap is 0.66 eV with the supercell's settings. Unless it is said below, a deep level stays put while those edges move, so its depth changes by that edge's shift.", "The defect is neutral at every Fermi level, with no level in the gap.", "At a charge of 0, it has 4 As at 2.44 Å, where In had 4 As at 2.57 Å.", "These energies put the crystal 14 meV per atom above its competing phases of other formulas, which is within the functional's error, so it is taken as level with them, which narrows the chemical potentials' range or fixes them.", "The remaining notes are on the crystal's structure and ground state.", "At its size, the gap in r²SCAN is typically 20 to 40% too narrow, by our tests, and can be under half the real one."]}, "run_times": {"this_property": ["Our DFT code, r²SCAN single point (16 atoms, 3×3×3 k-mesh): 6 s on 4 vCPUs (AMD EPYC).", "Our DFT code, HSE06 single point (16 atoms, 4×4×4 k-mesh): 68 s on 16 vCPUs (AMD EPYC).", "Our DFT code, r²SCAN single point with band energies (16 atoms, 4×4×4 k-mesh, bands at 4 k-points): 10 s on 4 vCPUs (AMD EPYC).", "Our DFT code, r²SCAN DFPT Γ-point phonons, permittivity and Born charges with their ground state (16 atoms, 5×5×5 k-mesh, 5×5×5 k-mesh for the density and further k-points of its own for the field's response): 1.9 min on 16 vCPUs (AMD EPYC).", "pydefect, finite-size charge corrections, 11 runs: 2 to 4 s each on 4 vCPUs (AMD EPYC), summing to 32 s.", "Its runs, timed or not, include those on the perfect crystal, and any on an element, but not those behind its hull of competing phases."]}}